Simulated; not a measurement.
{"formula": "SnMoF6", "space_group": "P-1", "property": "electric field gradients and quadrupole couplings", "method": {"name": "r²SCAN+U (U = 2.7 eV on Mo)", "program": "dft", "known_error": "In our tests on 74 crystals, none a known magnet or with a U, 83 quadrupole couplings lay typically 10% from the measured ones, but small ones can be far off, and in four salts with nearly degenerate d orbitals Fe's Mössbauer splittings were mostly 1.6 to 3 times too large."}, "notes": ["The gradients are for atoms at rest. Vzz is the tensor's principal value of largest size. A coupling is the size of eQVzz/h, for the isotope's tabulated quadrupole moment Q (Stone, IAEA, INDC(NDS)-0833, 2021). A site's number counts its element's sites in the structure's order.", "Spin–orbit coupling is left out, which can move the gradients at and beside Sn. In our tests it moved some heavy elements' by next to nothing, and Bi's in Bi₂Se₃ by over half.", "The gradients are those of the magnetic state, whose order, uneven filling of the orbitals or slight distortion can give a site a gradient or an asymmetry that the structure's symmetry forbids. Where it makes a site's atoms differ, the largest is given. An NQR line leaves out the hyperfine field of that order, which would split it.", "The remaining notes are on the crystal's structure and ground state.", "The gap in r²SCAN+U may be too narrow, but a U on Mo or W can also open a gap in a crystal that is really a metal.", "r²SCAN+U can choose the wrong magnetic order, or give one to a crystal that really has none."], "caution": "The crystal's structure or ground state is in some doubt; see the notes after the results.", "values": {"sites": {"Sn": {"Vzz_1e21_V_per_m2": -5.88, "asymmetry": 0.18}, "Mo": {"Vzz_1e21_V_per_m2": -15.0, "asymmetry": 0.08, "Vzz_axis": "towards a neighbouring F", "isotope": "95Mo", "quadrupole_coupling_size_MHz": 7.98, "highest_NQR_line_MHz": 2.39}, "F1": {"Vzz_1e21_V_per_m2": 7.95, "asymmetry": 0.55}, "F2": {"Vzz_1e21_V_per_m2": 8.8, "asymmetry": 0.68}, "F3": {"Vzz_1e21_V_per_m2": 10.1, "asymmetry": 0.2}}}, "structure": {"cell": {"a": 5.117, "b": 5.573, "c": 5.924, "alpha": 91.44, "beta": 66.5, "gamma": 61.54}, "sites": [["Sn", "1a", 0, 0, 0], ["Mo", "1g", 0, 0.5, 0.5], ["F", "2i", 0.1708, 0.5681, 0.719], ["F", "2i", 0.1432, 0.7147, 0.2824], ["F", "2i", 0.4405, 0.1405, 0.2678]], "relaxed_in": "r²SCAN+U (U = 2.7 eV on Mo)", "starting_structure": "a calculated one from the Open Quantum Materials Database"}, "ground_state": {"method": "r²SCAN+U", "program": "dft", "energy_above_hull_meV_per_atom": 137, "magnetic_order": "antiferromagnetic", "kind_of_order_is_decided_in_this_method": false}, "notes_on_the_results": {"notes": ["By Löwdin's projections, Mo's d orbitals hold 3.74 electrons, and dxy + dx²−y² − (dxz + dyz)/2 − dz² is −0.67, with z along the axis of Vzz. These counts move charge from anions to cations, so they compare only between sites with like neighbours, and to about 0.03 electron. A positive imbalance makes Vzz more positive, but uneven p orbitals, which aren't counted, often outweigh it.", "The remaining notes are on the crystal's structure and ground state.", "The magnetic order is undecided, since the lowest states are too close to rank with confidence.", "The gap depends on the order: in r²SCAN+U and on the same k-points, another state, with a net moment of 2.0 μB per formula unit, has a gap that is 0.28 eV narrower.", "The electrons with a U may settle in several states, and this is the lowest that a search found in this cell."]}, "run_times": {"this_property": ["r²SCAN+U single point with electric field gradients (16 atoms, 160 k-points, spin-polarised): 26 s on 16 vCPUs (AMD EPYC).", "r²SCAN+U single point (16 atoms, 160 k-points, spin-polarised): 30 s on 16 vCPUs (AMD EPYC).", "Together these used 15 vCPU-minutes."]}}